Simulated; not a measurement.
{"formula": "Ge4TeSe3", "space_group": "Pmn2_1", "property": "effective masses", "method": {"name": "r²SCAN+rVV10 without spin–orbit coupling or phonons, as the bare bands' conductivity masses, averaged over each edge's carriers at 300 K", "program": "The DFT code and BoltzTraP2 26.3.1", "known_error": "In our tests against HSE06 with spin–orbit coupling, r²SCAN's mean masses were 8% off for the electrons of 12 semiconductors and 13% off for the holes of nine, which were mostly too light."}, "notes": ["A carrier's mass is the harmonic mean over directions.", "The distance to the next band is the least at one k-point, among the states within 0.1 eV of the edge.", "Spin–orbit coupling on its heavy atoms can change the masses markedly.", "Coordinates of k are in the reciprocal axes of the conventional cell.", "The remaining notes are on the crystal's structure and ground state.", "Without spin–orbit coupling, a narrow gap in r²SCAN+rVV10 of a compound of Sb, Te, Hg or Tl can be too wide as well as too narrow."], "structure": {"cell": {"a": 11.43, "b": 5.817, "c": 5.823}, "sites": [["Ge", "2a", 0, 0.2087, 0], ["Ge", "2a", 0, 0.7597, 0.4687], ["Ge", "4b", 0.2452, 0.712, 0.9689], ["Te", "2a", 0, 0.2449, 0.5223], ["Se", "2a", 0, 0.7632, 0.0276], ["Se", "4b", 0.2495, 0.2698, 0.0242]], "relaxed_in": "r²SCAN+rVV10", "starting_structure": "a calculated one from the Alexandria database"}, "values": {"electron_mass_mₑ": 0.41, "electron_masses_by_direction_mₑ": {"along a": 0.28, "along c": 0.39, "along b": 0.84}, "electron_density_of_states_mass_mₑ": 0.75, "effective_density_of_conduction_states_at_300_K_per_cm3": 1.6e+19, "conduction_bottom_at": "near k = (0, 0.5, 0.45)", "distance_to_the_next_conduction_band_eV": 0.0, "hole_mass_mₑ": 0.18, "hole_masses_by_direction_mₑ": {"along a": 0.11, "along b": 0.14, "along c": 2.1}, "hole_density_of_states_mass_mₑ": 1.0, "effective_density_of_valence_states_at_300_K_per_cm3": 2.7e+19, "valence_top_at": "near k = (0.21, 0.4, 0.02)", "distance_to_the_next_valence_band_eV": 0.01}, "ground_state": {"method": "r²SCAN+rVV10", "program": "dft", "energy_above_hull_meV_per_atom": 69, "magnetic_order": "none"}, "run_times": {"this_property": ["r²SCAN+rVV10 single point with band energies, 6 runs (16 atoms, 64 k-points): from 18 s (bands at 36 k-points) to 1.9 min (bands at 320 k-points) on 16 vCPUs (AMD EPYC), summing to 7.1 min.", "r²SCAN+rVV10 single point with band energies (16 atoms, 64 k-points, bands at 2 k-points): 35 s on 4 vCPUs (AMD EPYC).", "BoltzTraP2, band interpolation and Boltzmann transport (16 atoms, 10 bands, 722 irreducible k-points): 15 s on 4 vCPUs (Intel Xeon).", "Together these used 1.9 vCPU-hours."]}}